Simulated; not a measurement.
{"formula": "YZrNi4", "space_group": "F-43m", "property": "optical response and colour of a metal", "method": {"name": "r²SCAN", "program": "dft", "known_error": "In our tests on 21 metals, its reflectance near 633 nm missed the measured one by 4 percentage points in the median, but by 19 to 28 in copper, TiN and AuAl₂, and in an earlier test by 38 in VN."}, "notes": ["The spectrum is that of independent particles, without local fields or spin–orbit coupling. The free electrons' damping isn't calculated, but taken as 0.1 eV. The transitions between bands are smeared by 0.1 eV, and their lifetimes, which would smooth peaks and dips, are left out.", "A reflectance is a flat surface's at normal incidence, and the colour is that of its mirror reflection in daylight. They and ε are means over polarisations. The film is free-standing and has that mean ε, and the sunlight is AM1.5G. The sphere is far smaller than the wavelength, and a value for a range is a mean over photon energy. The dip is the lowest clear local minimum from 390 to 750 nm, and its place is only rough.", "The lowest plasmon is taken as the first energy at which ε₁ rises through zero with an ε₂ under 2, or under 5 if that zero is sharp. The strongest peak of energy loss can lie far higher. Over 8 eV ε₁ often grazes zero, so the plasmon can be many eV wide, and another zero could have counted. Its energy hasn't been tested against measurement."], "values": {"unscreened_plasma_energy_of_free_electrons_eV": 3.46, "lowest_plasmon_eV": 11.11, "interband_onset_eV": null, "reflectance_percent": {"450 nm": 54, "550 nm": 65, "633 nm": 70, "650 nm": 70}, "permittivity_at_633_nm": {"ε1": -15, "ε2": 29}, "dip_in_reflectance": {"wavelength_nm": 450, "reflectance_percent": 54}, "interband_ε2": {"0.5 eV": 60, "0.75 eV": 82, "1 eV": 38, "1.25 eV": 40, "1.5 eV": 51, "2 eV": 26, "3 eV": 17, "5 eV": 7.3}, "plasmonic_quality_−ε1/ε2_at_633_nm": 0.53, "colour_CIELAB": {"L*": 84, "a*": 2, "b*": 8, "C*": 8}, "sunlight_absorbed_by_an_opaque_piece_percent": 35, "daylight_through_a_10_nm_film_percent": 20, "absorption_of_a_small_sphere_in_water_um2_per_um3": {"400 to 700 nm": 14, "700 to 1350 nm": 3.1}, "mean_interband_ε2_from_800_to_2500_nm": 55}, "structure": {"cell": {"a": 7.016}, "sites": [["Y", "4a", 0, 0, 0], ["Zr", "4c", 0.25, 0.25, 0.25], ["Ni", "16e", 0.6246, 0.6246, 0.6246]], "relaxed_in": "r²SCAN", "starting_structure": "a calculated one from the Alexandria database"}, "ground_state": {"method": "r²SCAN", "program": "dft", "energy_above_hull_meV_per_atom": 76, "magnetic_order": "none"}, "notes_on_the_results": {"notes": ["The mean ε₁ first rises through zero at 0.40 eV, but with an ε₂ of 75 that is too damped to count as a plasmon. The lowest zero that is sharp, or has little loss, is the plasmon at 11.11 eV.", "Up to 8 eV, the mean ε₂ of the transitions between bands has local peaks of 93 at 0.7 eV, 52 at 1.5 eV and 5.5 at 6.4 eV. It is already over 1 at 0.3 eV, the lowest energy that is looked at, so no onset is given. A clear window, in which it stays under 1 just above the plasmon, is looked for only where the plasmon lies under 5 eV.", "The absorption of a small sphere of it in water has no strong, clear peak between 0.5 and 5 eV, but rises to 73 μm² per μm³ by 5 eV. The sphere's plasmon needs ε₁ near −3.5 and a small ε₂."]}, "run_times": {"this_property": ["r²SCAN single point with independent-particle optics (6 atoms, 9×9×9 k-mesh, 108 bands, k·p interpolation between the k-points): 71 s on 4 vCPUs (Intel Xeon)."]}}